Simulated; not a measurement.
{"formula": "ZnSc2O4", "space_group": "Fd-3m", "property": "point defect", "of": {"defect": "Al on Zn's site"}, "method": {"name": "HSE06 supercell at one k-point, with the atoms held where r²SCAN left them after a search in PBEsol, and corrected for its size", "program": "VASP 6.6.1, with our DFT code for the band gap and the permittivities, and pydefect 0.10.1 for the correction", "known_error": "Twenty donors' levels were 0.13 eV from measured ones on average, but the eight deeper than 0.1 eV were 0.3 off and the worst 1.2."}, "notes": ["Charges from +1 to −1 were calculated, in a supercell of 84 atoms whose images lie 10.7 Å apart. There, at one mean-value k-point, away from Γ, VASP relaxed nine defect structures with PBEsol, and then, with r²SCAN, the best at each charge that the defect held. A relaxation stops, often at its first step in the second functional, once it is predicted to gain under 4 meV more in the first or 8 meV in the second, and that gain is counted. One that runs out of steps may have up to 50 meV left. The size correction (after Kumagai and Oba) uses a static permittivity of 15.5.", "Only the nearest neighbours are listed, so longer bonds may be left out.", "The remaining notes are on the crystal's structure and ground state.", "The gap in r²SCAN is typically 20 to 30% too narrow, by our tests."], "caution": "Some of these results are doubtful; see the notes after them.", "values": {"host_band_gap_eV": 4.88, "stable_charges": [1, 0], "transition_levels": [{"charges": "+1/0", "above_valence_band_eV": 4.85, "below_conduction_band_eV": 0.03, "kind": "shallow donor"}]}, "structure": {"origin_choice": 2, "cell": {"a": 8.727}, "sites": [["Zn", "8a", 0.125, 0.125, 0.125], ["Sc", "16d", 0.5, 0.5, 0.5], ["O", "32e", 0.2587, 0.2587, 0.2587]], "relaxed_in": "r²SCAN", "starting_structure": "a calculated one from the Open Quantum Materials Database"}, "ground_state": {"method": "r²SCAN", "program": "our DFT code", "energy_above_hull_meV_per_atom": 41, "magnetic_order": "none"}, "notes_on_the_results": {"notes": ["VASP then ran HSE06 on two of the defect's structures and on the perfect cell, with the atoms held. Those are the states that were stable in r²SCAN or might become so, and the hybrid hasn't tested any other charge. The valence-band top is the perfect cell's highest level, moved by r²SCAN's step from its k-point to the true top, and the gap of 4.9 eV is HSE06's by our DFT code.", "As the Fermi level rises through the gap, the defect's charge goes from +1 to 0. (+1/0) is shallow: no deeper state of its electron was found, and a hydrogen-like model with a calculated band mass of 0.47 free-electron masses binds it by roughly 0.027 eV. No negative state was found to be stable in the gap.", "Counting from the valence-band top, the study from r²SCAN's energies, in the same gap, has (+1/0) shallow, about 0.027 eV from the conduction-band bottom by a hydrogen-like model.", "At a charge of +1, it has 4 O at 1.85 Å, where Zn had 4 O at 2.02 Å.", "In HSE06 some of the charge is in a band at a charge of 0, so that state is left out.", "At a charge of −1 the extra electrons spread widely from each of the search's usual starting structures that settled in PBEsol, whose conduction band lies too low. So three distorted starting structures were relaxed again at a k-point where that band lies 0.48 eV higher. None gave a settled structure with those electrons localised in the gap. A DX centre isn't ruled out.", "These further numbers aren't settled. A state at a charge of 0 isn't counted, since some of the charge is in a band. If it is counted, then by HSE06's own states, at +1 and 0, (+1/0) lies 0.21 eV inside the conduction band. The energy of so spread an electron depends on the cell. At its one k-point, the perfect crystal's lowest empty level lies 0.50 eV above the conduction-band bottom, and the electron gains up to 0.13 eV by exchange with itself.", "A shallow level's depth isn't the hybrid's own, since the model takes its mass and permittivity from the study in r²SCAN. HSE06 often makes so wide a gap too narrow, by a few tenths of an eV or, in the widest, by over 2 eV, so levels may lie further from one edge or both than is given, and one just inside the true gap may be missed."]}, "run_times": {"this_property": ["Our DFT code, r²SCAN single point (14 atoms, 4×4×4 k-mesh): 3 s on 4 vCPUs (AMD EPYC 9R45).", "Our DFT code, HSE06 single point (14 atoms, 3×3×3 k-mesh): 9 s on 16 vCPUs (AMD EPYC).", "Our DFT code, r²SCAN single point with band energies (14 atoms, 5×5×5 k-mesh, bands at 4 k-points): 6 s on 4 vCPUs (Intel Xeon Platinum 8375C).", "Our DFT code, r²SCAN DFPT Γ-point phonons, permittivity and Born charges with their ground state (14 atoms, 4×4×4 k-mesh, further k-points of its own for the field's response): 87 s on 4 vCPUs (Intel Xeon Platinum 8375C).", "pydefect, finite-size charge corrections, 9 runs: 2 to 3 s each on 4 vCPUs (AMD EPYC), summing to 22 s.", "Its runs, timed or not, include those on the perfect crystal, and the semilocal search for the defect's structures."]}}